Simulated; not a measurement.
{"film": "Ni2Al3", "face": "Ni₂Al₃(10-11)", "precursor": "Ni(PF3)4", "co_reactants": ["AlH3(N(CH3)3)"], "about": "A calculated cycle of thermal atomic layer deposition (ALD), in growth on one face of the film itself, so it says nothing of nucleation on another material. Its values are calculated, and use a measurement only where they say so. The precursor and the process may never have been tried, and volatility wasn't calculated. * marks an adsorbed species, (g) a gas and (s) a solid. Formulas show which atoms are joined, and no multiple bonds.", "caveat": "In rev-vdW-DF2's tests of this slab with Cl, CO and an adatom, a finer k-mesh than the energies' moved an energy of adsorption by up to 0.01 eV (0.9%), a wider cell (where the site was the same) by 0.01 eV (0.9%), and more held layers by 0.04 eV (2.9%), where the percentages are of those energies' mean size.", "series": ["Thermal ALD on Ni₂Al₃(10-11) with AlH3(N(CH3)3), in which the metal's precursor changes", "Thermal ALD on Ni₂Al₃(10-11) from Ni(PF3)4, in which the co-reactant changes", "Thermal ALD from Ni(PF3)4 and AlH3(N(CH3)3), in which the film or its face changes"], "conditions": "Ni(PF3)4 at 10 Pa for 2 s, then AlH3(N(CH3)3) at 100 Pa for 10 s, each followed by 5 s in vacuum.", "method": {"slab": "The slab was cut from the crystal at rev-vdW-DF2's lattice (a = 4.023, c = 4.895 Å), and is 8.5 Å thick, with its lowest 56% of atoms held and Al outermost. In rev-vdW-DF2 it had the lowest surface energy of 27 endings of 9 low-index faces that aren't polar, each in its smallest cell, at chemical potentials midway between those of the film's equilibria with its two neighbouring solids.", "dft": "Plane-wave PAW DFT in our DFT code. Each adsorbed fragment and each step was calculated alone on a slab about 11 to 14 Å wide. Learned potentials proposed poses and paths, and rev-vdW-DF2 gave the structures and the adsorbates' harmonic vibrations. r²SCAN+rVV10, optB88-vdW and RPBE are single points on those. optB88-vdW is close kin to rev-vdW-DF2, so their agreement shows little. RPBE has no dispersion, and can leave a molecule unbound on those structures, which acts as a false barrier to its landing, so its kinetics means little for bulky precursors.", "network": "The steps were listed by rule: the loss of each ligand, the scissions of small fragments, chosen transfers of H and of ligands, and the ways to volatile products. A step outside that list may be faster. A metal complex or silane that any of our cycles doses is taken only in the pose in which it lands, even where a step makes it on the face. Some have a form that is lower by 0.2 to about 2 eV, so such a step can be far too slow. A larger ligand breaks down only by the one or two routes that a rough search with the learned potential PET-MAD found easiest, and takes H in one order. That choice matters: for one Ru precursor, adding other cycles' carbon fragments cut the growth 7 to 600 times, and the precursor's own deposition thousands of times. The co-reactant by itself runs on all this cycle's steps, which depend on the precursor's ligands, so its own deposit, and whether growth counts as self-limited, can differ greatly between cycles on one face.", "rates": "Harmonic transition-state theory, on the adsorbates' own modes less a saddle's lowest, with those under 50 cm⁻¹ raised to that, and ideal gases with their full entropy. There's no tunnelling, and equivalent paths count once. Diffusion and a molecule's landing in its adsorbed state are assumed to have no barrier. An atom joins or leaves a solid, with no barrier, as a bare adatom. On a flat face a lone one usually lies well above the solid, so the last ligand may leave more easily at a real step or island. A metal atom can also do so with one of the face's O, as at a kink, and in a further run with one halogen. Either can give etching, which may or may not be real. Where DFT's layers of a compound film's own elements, or of Al or Zn, gather into islands, atoms also pass straight between those and the solids, which can speed etching as well as growth, though a step's values are a lone adatom's. Other atoms first have to leave theirs.", "simulation": "Our own mean-field rate equations, with 15 sites a nm² and nothing fitted to measurements, ran from the clean face for up to 100 cycles. Residues can go on building up for thousands, so even a growth that isn't marked as still changing may later fall, or stop. By-products never return, one with a metal, Si or B but no C or H leaves no faster than its vapour pressure in that functional allows (where it isn't also a reactant, and the calculated solids and 100 Pa of O2 can make it up; RPBE's is often many powers of ten above the others', and can give false etching), and the face keeps its structure. In a cycle, residues stay on top and block the face, and a solid that their chemical potentials favour is only noted. The precursor was also run by itself, on the steps that all its cycles on this face share, and once more with its metal's carbides, nitrides, oxides and phosphides free to grow and one atomic layer of the film within reach. Any carbon of its own can also become graphite, with no barrier, in a third such run, and in no other. In those three its own O, and its N except on a nitride, are crowded as its other fragments are. No other solid has a surface of its own, so the model can miss the growth of an oxide that ends a real window. The cycles ended sooner only where they repeated exactly, or were very slow to integrate. Any others are marked as still changing if their deposit varied by over 5% plus 0.005 atoms a nm² in the last 30, unless they swing. A swing's mean can depend on the time steps. The metal and each calculated compound of the film's two elements can grow, with no barrier to nucleation or to mixing, though a bare metal atom reaches a compound only through its pure solid, and one atomic layer of the earlier film can react in each cycle, or in the whole of a reactant's run by itself. Many windows rest on that depth. Bare foreign adatoms that are under 1e-20 a site name no solid, unless the face also holds islands of them, or bare carbon chains.", "crowding": "A fragment's binding weakens as in DFT's layers of it, or of one with the same two or more atoms other than H, and steeply beyond the densest, which a small cell can make too sharp for a large ligand. Any other, and NH3, is raised by the layer's spreading pressure times its van der Waals footprint, and if it's volatile by at most its binding. Any attraction in DFT's layers is left out, unless single atoms gather into islands. A gas with a calculated vapour pressure counts as volatile above 1e-4 Pa, a sharp switch that can itself start or stop the growth. Only this cycle's own layers lend their curves, so another cycle on this face may crowd the same fragment differently. A molecule that may lie on top of the layer takes almost no room, so one that evaporates slowly can pile up past a layer. A metal complex's saddle is raised as its reactants are, and any other by the mean of its two sides. There are no hydrogen bonds between unlike species, so NH3 and H2O are hindered too much. In 5678 of our rev-vdW-DF2 calculations of a fragment or a saddle in a layer of another, made after this rule was chosen, the mean rise was 0.52 eV, and 0.80 eV by this rule, whose mean error was 0.50 eV (77% of the rises' mean size). 40% of those layers were of O, CO, Cl or F, and 75% on pure metals. A full layer can jam, since a step's products need their whole size in it, which can give a false lack of growth. Growth can be very sensitive to those sizes: making one residue 7% smaller cut one cycle's a hundredfold, and giving fragments that differ only in H their own sizes, in place of one, moved some onsets by over 200 K, in several functionals alike. The model also assumes that H crowds only H, that bare metal atoms crowd only each other, that a co-reactant's own O, N, halogen, Si, B, Al or Zn species crowd only each other (but for O beside a halide or oxide precursor), and that all the rest crowd each other. In DFT's layers those groups do crowd each other. The assumption stands in for a real layer's defects and for reactions on top of it, so the groups' amounts can add up to more than a real face holds. One further run has a single group. Where a layer was calculated in two cells, and its lone fragment binds more strongly in the wider one than in the narrower, that gain is left out, as is any smaller repulsion. Once off its Al, the alane's amine is crowded with the precursor's residues, on its own layer's curve, but is raised by at most its binding."}, "checks_against_measurements": ["This model missed our pass mark against published processes (70% of each outcome right, and temperatures within 50 K, better than guessing their median and 75% in order). So did an earlier version, whose cases guided its changes. It ran at its own doses, on flat faces, and is fitted to no case, but wasn't built blind to any. Growth counted, self-limited or not, at any temperature that the paper tried, unless one foreign solid stayed favoured. The figures are rev-vdW-DF2's. Its new cases are too few for a pass. Of 6 processes that grew the metal, it grew it in 3, but all of those are just old cases with one more dose. In 6 that grew an oxide or a nitride, it grew no metal, but nothing else either. For 7 precursors, its temperatures of decomposition were a mean 219 K from the published ones (42% of the absolute temperature; +162 K with its sign), or 120 K (23%; +40 K) if their carbon can become graphite, against 85 K for guessing their median. Many of the published ones are only upper bounds, and one is disputed. On the old cases, which are no test of the changes, it grew the metal in 19 of the 24 that did (RPBE in 4, and rev-vdW-DF2 in 2 if every adsorbate crowds every other), and wrongly in 3 of the 11 that didn't. It was off by 78 K (16%; +58 K) in 18 lowest reported temperatures of growth, against 47 K for guessing, and by 267 K (50%; +255 K) in 8 of decomposition, or 126 K (24%; +37 K) with graphite, against 86 K. Temperatures outside 50 to 650 °C count as those ends, and without graphite 9 of the 15 precursors didn't decompose below 650 °C. Most of the processes that grew the metal burn the ligands of Ru, Rh or Ir, and none confirms the model's growth from a chloride, or of a silicide or an aluminide.", "The model also missed our pass mark on published processes for Co, Cu, Ni, Pt, W and four nitrides, with no silicide or aluminide among them. They were listed beforehand, but the model was then changed after runs on closely related cycles, and a few weren't calculated. In rev-vdW-DF2 it grew the metal in 13 of 15 that did (7 if every adsorbate crowds every other, and 4 in RPBE), though two of those were only a Cu precursor's own decomposition. The count stayed at 13 until more of nitrogen's steps were added, which made it 14, but that came after these results had been seen, so the gain is no test. It grew the metal in just 2 of 12 more that had been set aside as poorer tests. It grew a conducting nitride in 2 of 10 that did, and only from 450 °C. Of 28 that gave an oxide, another nitride or nothing, it wrongly grew the conductor in 11 (4 with that crowding), and nothing in 14. With O₂ or O₃ as the only co-reactant, all 12 processes of Co, Cu, Ni and W really gave oxides, but it gave the metal in 7. It was off by a mean 122 K (23% of the absolute temperature; +89 K with its sign) in 11 lowest reported temperatures of growth, most of all on the nitrides, against 79 K for guessing their median. In 11 temperatures of decomposition, many only bounds and none on Cu or Ni, it was off by 264 K (51%; +264 K), or 135 K (26%; +84 K) with graphite, against 66 K. Those figures count as 650 °C the 2 that didn't grow below that, and the 7 that didn't decompose (1 with graphite).", "Against the tabulated enthalpies of 26 whole reactions of 12 precursors (halides, carbonyls and RuO₄), for each molecule of precursor, the mean absolute error was 1.57 eV (47% of the mean size) in rev-vdW-DF2, 1.59 (47%) in r²SCAN+rVV10, 1.94 (57%) in optB88-vdW and 1.76 (52%) in RPBE. Every one was too far uphill in every method, so the methods' spread doesn't show this error. VASP repeated three of them in all but RPBE, and was a further 0.05 to 0.36 eV uphill (2% to 13% of the error). In rev-vdW-DF2, 93 differences between them of over 0.3 eV (5.1 on average) were 15% off, and 95% had the right sign. So rev-vdW-DF2 missed our pass mark (0.5 eV and 15%). For 3 that burn two precursors' ligands, the mean absolute error was 5.53 eV (8.9% of the mean size) in rev-vdW-DF2, 4.46 (7.1%) in r²SCAN+rVV10, 5.67 (9.1%) in optB88-vdW and 4.88 (7.8%) in RPBE. So rev-vdW-DF2 missed our pass mark (the same).", "Against 15 barriers of small molecules on Ru, Rh, Ir and NiAl, derived from measurements (three are those of functionals that match molecular beams, one of them RPBE), the mean absolute error was 0.41 eV (46% of the mean size) in rev-vdW-DF2, 0.50 (55%) in r²SCAN+rVV10, 0.35 (39%) in optB88-vdW and 0.16 (18%) in RPBE. On average rev-vdW-DF2 put the 7 from the gas 0.56 eV (77%) too low, the 5 splittings on the surface 0.29 eV (31%) too low and the 3 recombinations 0.28 eV (22%) too high. In rev-vdW-DF2, 29 differences between them of over 0.2 eV (0.87 on average) were 58% off, and 86% had the right sign. So rev-vdW-DF2 missed our pass mark (0.2 eV and 25%, with differences under 50% off and 85% right in sign). RPBE met it. Trends between faces are barely tested. No measured case had a halogen, a precursor or a large ligand, or was on Mo or a silicide.", "Against 9 binding energies of H, O and small molecules on Ru, Rh and Ir, derived from measurements, the mean absolute error was 0.33 eV (29% of the mean size) in rev-vdW-DF2, 0.49 (43%) in r²SCAN+rVV10, 0.33 (29%) in optB88-vdW and 0.29 (25%) in RPBE. In rev-vdW-DF2, all of them were too strong. RPBE's error is mostly that of NH₃ and two alkanes, which it binds too weakly or not at all. In rev-vdW-DF2, 7 differences between them of over 0.2 eV (0.61 on average) were 25% off, and 100% had the right sign. So rev-vdW-DF2 missed our pass mark (0.2 eV and 25%, with differences under 50% off and 85% right in sign). Trends between faces are barely tested. No measured case had a halogen, a precursor or a large ligand, or was on Mo or a compound."], "this_network": {"fragments": 70, "steps": {"with a saddle": 94, "with no saddle on their lowest proposed path": 3, "with an estimated top": 2, "dropped, since a fragment of theirs falls apart by itself": 1}, "layers": 18}, "how_steps_are_given": "Each functional's list is the reaction energy and the barrier (electronic, in eV), and log10 of the rate constant per second at 200, 300 and 400 °C. All are for the bare face, and count from reactants that lie apart, so crowding changes them. A rate is the constant times each reactant's coverage, and a landing's is for one site at its dose's pressure. The bonds and the prefactor are rev-vdW-DF2's, and the prefactor goes with the electronic barrier at 300 °C. The lists of fastest steps rank only scissions, chosen transfers and desorption, and not additions or most other reverse steps, which may be faster.", "cycle": {"simulation": "rev-vdW-DF2's at 400 °C", "outcome": "the cycles deposit an excess of the co-reactant's metal, with solid AlN favoured; the co-reactant by itself, from the clean face, goes on depositing its own metal", "route": "A closed route for one unit of film, which doesn't run at any useful rate. It's pieced together from the commonest steps in any of that simulation's cycles, with a preference for taking up a co-reactant and for ordinary by-products.", "net": {"reaction": "2 Ni(PF3)4(g) + 27 AlH3(N(CH3)3)(g) → Ni2Al3(s) + 24 AlF(g) + 27 N(CH3)3(g) + 57/2 H2(g) + 8 PH3(g)", "electronic energy, and free energy at 200, 300 and 400 °C with each gas at 1 bar, in eV": {"rev-vdW-DF2": [13.72, -27.48, -35.49, -43.48], "r²SCAN+rVV10": [25.09, -16.11, -24.12, -32.11], "optB88-vdW": [15.28, -25.93, -33.94, -41.92], "RPBE": [3.86, -37.35, -45.36, -53.35]}, "agreement": "The functionals agree on the sign at 300 °C, where they differ by up to 21.24 eV, or 61% of its mean size.", "by_other_methods": {"about": "Enthalpy at 298 K, partly from measurement. The gases and the solid's free atoms are in each method, in Gaussians, with rev-vdW-DF2's vibrations. The atoms condense by their elements' measured enthalpies of sublimation (CRC Handbook, 2000), and a compound forms from its elements in rev-vdW-DF2. It has no spin–orbit coupling, whose lowering of a heavy atom would put deposition further downhill. No rate or simulation uses it. Against the tabulated enthalpies of 12 reductions of gaseous halides and oxides by H₂, the mean absolute error was 0.46 eV (20% of the mean size) in ωB97M-V, 0.55 (23%) in ωB97M(2) and 0.35 (15%) in CCSD(T). So ωB97M-V missed our pass mark (0.5 eV and 15%). On the 26 reactions by which the slabs' methods were checked, the mean absolute error was 0.72 eV (21% of the mean size) in ωB97M-V, 0.85 (25%) in ωB97M(2) and 0.32 (9.4%) in CCSD(T). On the 3 that burn ligands, the mean absolute error was 1.68 eV (2.7% of the mean size) in ωB97M-V, 1.68 (2.7%) in ωB97M(2) and 0.32 (2.1%) in CCSD(T) (on the 1 that gave a value). No scored case had Rh or Ir. The double hybrid ωB97M(2) can break down on Ni and Co complexes: it gives 4.0 eV for Ni(CO)4 → Ni + 4 CO, over twice CCSD(T)'s 1.9. No scored case had Co.", "enthalpy_at_25_°C_eV": {"CCSD(T)": 16.65, "ωB97M-V": 14.91, "ωB97M(2)": 20.73}}}, "doses": [{"dose": "Ni(PF3)4", "sum": "24 Al(s) + 2 Ni(PF3)4(g) + 3 Al* → Ni2Al3(s) + 24 AlF(g) + 8 P*", "steps": [{"step": "Ni(PF3)4(g) → Ni(PF3)4*", "times": "2", "rev-vdW-DF2": [-0.5, 0.0, 3.6, 3.6, 3.3], "r²SCAN+rVV10": [-0.57, 0.0, 3.6, 3.6, 3.5], "optB88-vdW": [-0.68, 0.0, 3.6, 3.6, 3.5], "RPBE": [0.2, 0.2, -3.0, -2.4, -2.0]}, {"step": "Ni(PF3)4* → Ni(PF3)3* + PF3*", "times": "2", "note": "Its top isn't a converged saddle, but is held where a learned potential's was.", "rev-vdW-DF2": [-2.36, 5.4, 6.7, 7.6], "r²SCAN+rVV10": [-2.32, 0.97, 3.2, 4.9, 6.1], "optB88-vdW": [-2.4, 0.68, 6.4, 7.5, 8.3], "RPBE": [-1.64, 1.47, -2.0, 0.6, 2.4], "log10_prefactor": 13.5}, {"step": "Ni(PF3)3* → Ni(PF3)2* + PF3*", "times": "2", "note": "Its lowest proposed path had no saddle. Any further barrier is the height of a pose on that path over the lowest one.", "rev-vdW-DF2": [-2.0, 0.03, 12.8, 12.9, 13.0], "r²SCAN+rVV10": [-2.06, 0.0, 13.0, 13.1, 13.1], "optB88-vdW": [-2.03, 0.05, 12.5, 12.7, 12.8], "RPBE": [-1.81, 0.2, 11.0, 11.4, 11.7], "log10_prefactor": 13.2}, {"step": "Ni(PF3)2* → Ni(PF3)* + PF3*", "times": "2", "rev-vdW-DF2": [-0.39, 1.09, 1.4, 3.4, 4.8], "r²SCAN+rVV10": [-0.04, 1.28, -0.7, 1.7, 3.4], "optB88-vdW": [-0.48, 1.08, 1.4, 3.4, 4.8], "RPBE": [-0.28, 1.17, 0.5, 2.6, 4.1], "bonds_at_the_saddle": "Ni–P 2.61 Å", "log10_prefactor": 12.9}, {"step": "Ni(PF3)* → Ni* + PF3*", "times": "2", "rev-vdW-DF2": [-0.16, 0.94, 3.2, 4.9, 6.1], "r²SCAN+rVV10": [0.12, 1.12, 1.4, 3.4, 4.8], "optB88-vdW": [-0.28, 0.9, 3.7, 5.3, 6.5], "RPBE": [0.01, 0.95, 3.1, 4.9, 6.1], "bonds_at_the_saddle": "Ni–P 2.98 Å", "log10_prefactor": 13.2}, {"step": "PF3* → PF2* + F*", "times": "8", "note": "Its lowest proposed path had no saddle. Any further barrier is the height of a pose on that path over the lowest one. In DFT further bonds parted beyond its top.", "rev-vdW-DF2": [0.0, 13.0, 13.1, 13.1], "r²SCAN+rVV10": [-0.87, 0.0, 13.0, 13.1, 13.1], "optB88-vdW": [-0.78, 0.0, 13.0, 13.1, 13.1], "RPBE": [-0.94, 0.0, 13.0, 13.1, 13.1], "log10_prefactor": 13.1}, {"step": "PF2* → PF* + F*", "times": "8", "note": "Its lowest proposed path had no saddle. Any further barrier is the height of a pose on that path over the lowest one. In DFT further bonds parted beyond its top.", "rev-vdW-DF2": [-2.06, 0.0, 13.0, 13.1, 13.1], "r²SCAN+rVV10": [-2.21, 0.0, 13.0, 13.1, 13.1], "optB88-vdW": [-2.06, 0.0, 13.0, 13.1, 13.1], "RPBE": [-2.09, 0.0, 13.0, 13.1, 13.1], "log10_prefactor": 13.1}, {"step": "PF* → F* + P*", "times": "8", "rev-vdW-DF2": [-2.32, 0.39, 8.6, 9.3, 9.8], "r²SCAN+rVV10": [-2.53, 0.47, 7.8, 8.7, 9.3], "optB88-vdW": [-2.42, 0.35, 9.0, 9.7, 10.1], "RPBE": [-2.19, 0.46, 7.9, 8.7, 9.3], "bonds_at_the_saddle": "F–P 1.80 Å", "log10_prefactor": 12.8}, {"step": "Al(s) → Al*", "times": "24", "reaction_energy_eV": {"rev-vdW-DF2": -0.08, "r²SCAN+rVV10": 0.0, "optB88-vdW": -0.17, "RPBE": -0.1}}, {"step": "Al* + F* → AlF*", "times": "24", "rev-vdW-DF2": [0.22, 0.84, 4.1, 5.7, 6.7], "r²SCAN+rVV10": [0.27, 0.97, 2.6, 4.4, 5.7], "optB88-vdW": [0.23, 0.82, 4.2, 5.8, 6.8], "RPBE": [0.06, 0.88, 3.6, 5.3, 6.4], "bonds_at_the_saddle": "Al–F 2.73 Å", "log10_prefactor": 13.0}, {"step": "AlF* → AlF(g)", "times": "24", "rev-vdW-DF2": [2.02, 2.02, -5.0, -1.5, 1.0], "r²SCAN+rVV10": [2.42, 2.42, -9.2, -4.9, -1.9], "optB88-vdW": [1.99, 1.99, -4.8, -1.2, 1.2], "RPBE": [1.98, 1.98, -4.6, -1.1, 1.4], "log10_prefactor": 16.3}, {"step": "Ni* → Ni(s)", "times": "2", "reaction_energy_eV": {"rev-vdW-DF2": 0.06, "r²SCAN+rVV10": -0.2, "optB88-vdW": 0.13, "RPBE": 0.2}}, {"step": "3/4 Ni(s) + Al* → 1/4 Ni3Al4(s)", "times": "8/3", "reaction_energy_eV": {"rev-vdW-DF2": -1.03, "r²SCAN+rVV10": -1.13, "optB88-vdW": -0.97, "RPBE": -0.96}}, {"step": "2 Ni3Al4(s) + Al* → 3 Ni2Al3(s)", "times": "1/3", "reaction_energy_eV": {"rev-vdW-DF2": -0.41, "r²SCAN+rVV10": -0.43, "optB88-vdW": -0.48, "RPBE": -0.31}}]}, {"dose": "AlH3(N(CH3)3)", "sum": "27 AlH3(N(CH3)3)(g) + 8 P* → 24 Al(s) + 3 Al* + 27 N(CH3)3(g) + 57/2 H2(g) + 8 PH3(g)", "steps": [{"step": "AlH3(N(CH3)3)(g) → AlH3(N(CH3)3)*", "times": "27", "rev-vdW-DF2": [-2.08, 0.0, 4.9, 4.9, 4.9], "r²SCAN+rVV10": [-2.41, 0.0, 4.9, 4.9, 4.9], "optB88-vdW": [-2.03, 0.0, 4.9, 4.9, 4.9], "RPBE": [-1.3, 0.0, 4.9, 4.9, 4.9]}, {"step": "AlH3(N(CH3)3)* → AlH2(N(CH3)3)* + H*", "times": "27", "rev-vdW-DF2": [0.09, 0.49, 9.1, 9.9, 10.5], "r²SCAN+rVV10": [0.17, 0.61, 7.9, 8.9, 9.7], "optB88-vdW": [0.06, 0.49, 9.1, 9.9, 10.5], "RPBE": [0.03, 0.41, 9.9, 10.6, 11.1], "bonds_at_the_saddle": "Al–H 2.98 Å", "log10_prefactor": 14.2}, {"step": "AlH2(N(CH3)3)* → AlH(N(CH3)3)* + H*", "times": "27", "rev-vdW-DF2": [-0.09, 0.36, 9.9, 10.5, 11.0], "r²SCAN+rVV10": [-0.05, 0.44, 9.1, 9.8, 10.4], "optB88-vdW": [-0.12, 0.37, 9.8, 10.5, 10.9], "RPBE": [-0.23, 0.32, 10.4, 10.9, 11.3], "bonds_at_the_saddle": "Al–H 2.82 Å", "log10_prefactor": 13.7}, {"step": "AlH(N(CH3)3)* → Al(N(CH3)3)* + H*", "times": "27", "rev-vdW-DF2": [-0.28, 0.29, 10.0, 10.5, 10.9], "r²SCAN+rVV10": [-0.28, 0.33, 9.6, 10.2, 10.6], "optB88-vdW": [-0.31, 0.26, 10.4, 10.8, 11.1], "RPBE": [-0.38, 0.35, 9.3, 9.9, 10.4], "bonds_at_the_saddle": "Al–H 3.05 Å", "log10_prefactor": 13.1}, {"step": "Al(N(CH3)3)* → Al* + N(CH3)3*", "times": "27", "rev-vdW-DF2": [-0.09, 0.68, 6.8, 7.9, 8.8], "r²SCAN+rVV10": [-0.04, 0.83, 5.1, 6.6, 7.7], "optB88-vdW": [-0.09, 0.65, 7.1, 8.3, 9.1], "RPBE": [0.21, 0.66, 7.0, 8.2, 9.0], "bonds_at_the_saddle": "Al–N 3.43 Å", "log10_prefactor": 13.9}, {"step": "N(CH3)3* → N(CH3)3(g)", "times": "27", "rev-vdW-DF2": [1.11, 1.11, 6.1, 7.9, 9.2], "r²SCAN+rVV10": [1.2, 1.2, 5.1, 7.1, 8.5], "optB88-vdW": [1.15, 1.15, 5.6, 7.5, 8.8], "RPBE": [0.3, 0.3, 13.0, 13.1, 13.1], "log10_prefactor": 17.6}, {"step": "2 H* → H2*", "times": "57/2", "rev-vdW-DF2": [0.8, 1.05, 2.4, 4.2, 5.6], "r²SCAN+rVV10": [0.92, 1.19, 0.9, 3.0, 4.5], "optB88-vdW": [0.87, 1.13, 1.5, 3.5, 5.0], "RPBE": [0.73, 1.05, 2.3, 4.2, 5.6], "bonds_at_the_saddle": "H–H 0.92 Å", "log10_prefactor": 13.4}, {"step": "H2* → H2(g)", "times": "57/2", "rev-vdW-DF2": [0.05, 0.05, 11.5, 11.4, 11.3], "r²SCAN+rVV10": [0.05, 0.05, 11.5, 11.4, 11.3], "optB88-vdW": [0.06, 0.06, 11.3, 11.3, 11.2], "RPBE": [-0.01, 0.0, 12.1, 11.9, 11.8], "log10_prefactor": 11.8}, {"step": "H* + P* → PH*", "times": "8", "rev-vdW-DF2": [1.06, 1.34, -1.0, 1.4, 3.2], "r²SCAN+rVV10": [1.18, 1.47, -2.4, 0.3, 2.2], "optB88-vdW": [1.14, 1.41, -1.7, 0.9, 2.7], "RPBE": [0.98, 1.37, -1.3, 1.2, 2.9], "bonds_at_the_saddle": "P–H 1.72 Å", "log10_prefactor": 13.2}, {"step": "PH* + H* → PH2*", "times": "8", "rev-vdW-DF2": [0.41, 1.26, 0.2, 2.4, 4.0], "r²SCAN+rVV10": [0.48, 1.47, -2.1, 0.6, 2.4], "optB88-vdW": [0.41, 1.27, 0.1, 2.3, 4.0], "RPBE": [0.44, 1.33, -0.6, 1.8, 3.5], "bonds_at_the_saddle": "P–H 1.80 Å", "log10_prefactor": 13.5}, {"step": "PH2* + H* → PH3*", "times": "8", "rev-vdW-DF2": [1.14, 1.48, -2.5, 0.3, 2.2], "r²SCAN+rVV10": [1.26, 1.64, -4.2, -1.2, 1.0], "optB88-vdW": [1.18, 1.54, -3.1, -0.3, 1.7], "RPBE": [1.11, 1.47, -2.4, 0.4, 2.3], "bonds_at_the_saddle": "P–H 1.55 Å", "log10_prefactor": 13.3}, {"step": "PH3* → PH3(g)", "times": "8", "rev-vdW-DF2": [0.73, 0.73, 8.1, 9.3, 10.1], "r²SCAN+rVV10": [0.78, 0.78, 7.6, 8.8, 9.7], "optB88-vdW": [0.74, 0.74, 8.0, 9.2, 10.0], "RPBE": [0.36, 0.36, 12.1, 12.5, 12.8], "log10_prefactor": 15.7}, {"step": "Al* → Al(s)", "times": "24", "reaction_energy_eV": {"rev-vdW-DF2": 0.08, "r²SCAN+rVV10": 0.0, "optB88-vdW": 0.17, "RPBE": 0.1}}]}]}, "competing_reactions": {"fastest_steps_of_each_reactant_and_ligand": {"Ni(PF3)4*": [{"step": "Ni(PF3)4* → Ni(PF3)4(g)", "rev-vdW-DF2": [0.5, 0.5, 12.2, 12.9, 13.1], "r²SCAN+rVV10": [0.57, 0.57, 11.5, 12.3, 12.9], "optB88-vdW": [0.68, 0.68, 10.3, 11.4, 12.1], "RPBE": [-0.2, 0.0, 13.0, 13.1, 13.1], "log10_prefactor": 17.3}, {"step": "Ni(PF3)4* → Ni(PF3)3* + PF3*", "values": "as above"}], "AlH3(N(CH3)3)*": [{"step": "AlH3(N(CH3)3)* → AlH2(N(CH3)3)* + H*", "values": "as above"}, {"step": "AlH3(N(CH3)3)* → AlH3* + N(CH3)3*", "rev-vdW-DF2": [0.0, 1.03, 3.4, 5.3, 6.5], "r²SCAN+rVV10": [0.12, 1.18, 1.8, 3.9, 5.4], "optB88-vdW": [-0.01, 1.02, 3.5, 5.3, 6.6], "RPBE": [0.14, 0.92, 4.6, 6.2, 7.3], "bonds_at_the_saddle": "Al–N 3.23 Å", "log10_prefactor": 14.3}, {"step": "AlH3(N(CH3)3)* → AlH3(N(CH3)3)(g)", "rev-vdW-DF2": [2.08, 2.08, -3.2, 0.5, 3.0], "r²SCAN+rVV10": [2.41, 2.41, -6.8, -2.5, 0.5], "optB88-vdW": [2.03, 2.03, -2.7, 0.9, 3.4], "RPBE": [1.3, 1.3, 5.1, 7.3, 8.8], "log10_prefactor": 18.7}], "PF3*": [{"step": "PF3* → PF2* + F*", "values": "as above"}, {"step": "PF3* → PF3(g)", "rev-vdW-DF2": [1.82, 1.82, -2.6, 0.6, 2.9], "r²SCAN+rVV10": [1.93, 1.93, -3.8, -0.3, 2.0], "optB88-vdW": [1.91, 1.91, -3.5, -0.1, 2.2], "RPBE": [1.19, 1.19, 4.1, 6.1, 7.6], "log10_prefactor": 16.6}], "N(CH3)3*": [{"step": "N(CH3)3* → N(CH3)3(g)", "values": "as above"}, {"step": "N(CH3)3* → CH3N(CH2)CH3* + H*", "rev-vdW-DF2": [-0.57, 1.21, 1.5, 3.4, 4.8], "r²SCAN+rVV10": [-0.63, 1.29, 0.7, 2.7, 4.2], "optB88-vdW": [-0.64, 1.25, 1.1, 3.1, 4.5], "RPBE": [-0.49, 1.34, 0.1, 2.3, 3.8], "bonds_at_the_saddle": "C–H 1.51 Å", "log10_prefactor": 14.1}]}, "the_precursor_alone": {"about": "One dose and purge of the precursor on the clean face at 400 °C, in rev-vdW-DF2's simulation.", "gases_given_off_less_taken_up_per_nm2": {"Ni(PF3)4(g)": -0.068, "AlF(g)": 0.053}, "left_on_each_nm2": {"F*": 0.76, "Al*": 0.39, "P*": 0.27}, "one_of_its_routes": "4 Ni2Al3(s) + Ni(PF3)4(g) → 3 Ni3Al4(s) + 12 F* + 4 P*", "steps": [{"step": "Ni(PF3)4(g) → Ni(PF3)4*", "values": "as above"}, {"step": "Ni(PF3)4* → Ni(PF3)3* + PF3*", "values": "as above"}, {"step": "Ni(PF3)3* → Ni(PF3)2* + PF3*", "values": "as above"}, {"step": "Ni(PF3)2* → Ni(PF3)* + PF3*", "values": "as above"}, {"step": "Ni(PF3)* → Ni* + PF3*", "values": "as above"}, {"step": "PF3* → PF2* + F*", "times": "4", "values": "as above"}, {"step": "PF2* → PF* + F*", "times": "4", "values": "as above"}, {"step": "PF* → F* + P*", "times": "4", "values": "as above"}, {"step": "Ni* → Ni(s)", "values": "as above"}, {"step": "3 Ni2Al3(s) → 2 Ni3Al4(s) + Al*", "times": "3/2", "reaction_energy_eV": {"rev-vdW-DF2": 0.41, "r²SCAN+rVV10": 0.43, "optB88-vdW": 0.48, "RPBE": 0.31}}, {"step": "2/3 Ni(s) + Al* → 1/3 Ni2Al3(s)", "times": "3/2", "reaction_energy_eV": {"rev-vdW-DF2": -0.96, "r²SCAN+rVV10": -1.05, "optB88-vdW": -0.91, "RPBE": -0.89}}]}, "by_thermodynamics": {"about": "Each reactant's most favourable overall reaction by itself or with the film, whatever its rate, among the calculated solids and this network's gases, by rev-vdW-DF2's free energy at 300 °C.", "Ni(PF3)4": {"reaction": "9 Ni2Al3(s) + Ni(PF3)4(g) → 4 AlF3(s) + 19 NiAl(s) + 4 AlP(s)", "electronic energy, and free energy at 200, 300 and 400 °C with each gas at 1 bar, in eV": {"rev-vdW-DF2": [-21.88, -20.61, -20.35, -20.09], "r²SCAN+rVV10": [-24.06, -22.79, -22.53, -22.26], "optB88-vdW": [-23.24, -21.97, -21.71, -21.44], "RPBE": [-17.87, -16.6, -16.34, -16.07]}, "agreement": "The functionals agree on the sign at 300 °C, where they differ by up to 6.19 eV, or 31% of its mean size."}, "AlH3(N(CH3)3)": {"reaction": "AlH3(N(CH3)3)(g) → AlN(s) + 3 CH4(g)", "electronic energy, and free energy at 200, 300 and 400 °C with each gas at 1 bar, in eV": {"rev-vdW-DF2": [-4.87, -5.97, -6.21, -6.44], "r²SCAN+rVV10": [-5.29, -6.39, -6.63, -6.86], "optB88-vdW": [-4.94, -6.04, -6.27, -6.5], "RPBE": [-4.98, -6.09, -6.32, -6.55]}, "agreement": "The functionals agree on the sign at 300 °C, where they differ by up to 0.42 eV, or 7% of its mean size."}}, "decomposition_in_the_gas": {"method": "Single points in Gaussian bases in our DFT code, on PBE0-D3(BJ) structures, for the single steps that a search with the learned potential OrbMol-v2 found likeliest. Saddles have transition-state theory's rates, and bonds that break without one a ceiling, from rejoining at every collision. The rates are for 10 Pa of the vapour in 100 Pa of N2, and are forward ones alone, so less is lost where the products rejoin. Surfaces, chains and routes of several steps aren't counted, and can be far faster. Against 5 measured rates of silanes' and aluminium alkyls' eliminations at high pressure, the rates were off by a mean factor of 18.1 in ωB97M-V, 19.8 in PBE0-D3(BJ) and 86.0 in r²SCAN-D4. As free-energy barriers, in ωB97M-V, 8 differences between them of over 0.2 eV (0.68 on average) were 29% off, and 100% had the right sign. So ωB97M-V missed our pass mark (tenfold, with differences under 50% off and 85% right in sign). No transition metal's rate was checked, nor the slowing at low pressure. These rates aren't in the simulation.", "Ni(PF3)4": {"fastest_at_400_°C": "Ni(PF3)4 → Ni(PF3)3 + PF3", "log10 of a ceiling on the calculated channels' forward rate per second at 200, 300 and 400 °C": {"ωB97M-V": [4.4, 6.3, 6.7], "PBE0-D3(BJ)": [3.4, 6.0, 6.6], "r²SCAN-D4": [0.8, 4.1, 6.1], "ωB97M(2)": [-0.8, 2.8, 5.3], "CCSD(T)": [2.4, 5.4, 6.5]}}, "AlH3(N(CH3)3)": {"fastest_at_400_°C": "AlH3(N(CH3)3) → AlH3 + N(CH3)3", "log10 of a ceiling on the calculated channels' forward rate per second at 200, 300 and 400 °C": {"ωB97M-V": [2.3, 4.2, 5.3], "PBE0-D3(BJ)": [2.3, 4.2, 5.3], "r²SCAN-D4": [2.0, 4.1, 5.2], "ωB97M(2)": [2.2, 4.2, 5.3], "CCSD(T)": [2.1, 4.1, 5.3]}}}}, "simulated_growth": {"about": "Simulated every 25 °C. Growth is the metal's atoms a nm² in the last cycle, and counts from 0.15. It's unlimited, as in chemical vapour deposition, if it's over 30 or if a dose of the precursor by itself still deposits over a quarter as much after 200 to 1,900 s of it, on the shared steps, which lack any traps or routes that this cycle's add. That deposit may then still be changing, by tenfold or more. What one reactant deposits otherwise is named at about that share, and etching is a net loss of the metal. Such rates assume an endless supply of gas. Self-limited growth needn't be saturated, since the cycle may clear the residues that stop a reactant by itself. A window is where growth is self-limited, the metal's share of the deposit is within 9 at.% of the film's, the precursor doesn't go on depositing with its residues, and no foreign solid is named. One is named only if it's favoured at the end of every dose (in unlimited growth, of the precursor's), among the elements and the incomplete set of compounds, nearly all binary, that were calculated. The face also has to hold over one atom a nm² of each of its foreign elements, even if only in whole ligands, so a solid may be favoured within a window too. Of several, the one that gains most for each of its atoms is named, though another may be more stable. All four functionals put every checked deposition from a halide, a carbonyl or RuO4 too far uphill, by about half of its enthalpy's mean size, so a lack of growth, or etching, may be false even where they agree.", "doubt": "In RPBE the equations couldn't be integrated at some temperatures up to 400 °C, which count as giving no growth.", "rev-vdW-DF2": {"outcomes": {"50 to 150 °C": "the cycles deposit an excess of the co-reactant's metal; the co-reactant by itself, from the clean face, goes on depositing its own metal", "175 to 650 °C": "the cycles deposit an excess of the co-reactant's metal, with solid AlN favoured; the co-reactant by itself, from the clean face, goes on depositing its own metal"}, "°C": [100, 150, 200, 250, 300, 350, 400], "Ni in a cycle": [0, 0, 0, 0, 0, 0, 0], "Al in a cycle": [12000000, 11000000, 11000000], "Ni from the precursor alone": [0, 0, 0, 0, 0, 0, 0], "atoms from AlH3(N(CH3)3) alone, in one dose after a long exposure of the clean face": [2700000, 830000], "still_changing_in_the_last_cycle": "450 °C"}, "r²SCAN+rVV10": {"outcomes": {"50 to 250 °C": "the cycles deposit an excess of the co-reactant's metal; the co-reactant by itself, from the clean face, goes on depositing its own metal", "275 to 650 °C": "the cycles deposit an excess of the co-reactant's metal, with solid AlN favoured; the co-reactant by itself, from the clean face, goes on depositing its own metal"}, "°C": [100, 150, 200, 250, 300, 350, 400], "Ni in a cycle": [0, 0, 0, 0, 0, 0, 0], "Al in a cycle": [34, 11000000], "Ni from the precursor alone": [0, 0, 0, 0, 0, 0, 0], "atoms from AlH3(N(CH3)3) alone, in one dose after a long exposure of the clean face": [34, 3600000, 4800000], "still_changing_in_the_last_cycle": "500 °C"}, "optB88-vdW": {"outcomes": {"50 to 175 °C": "the cycles deposit an excess of the co-reactant's metal, with solid AlF3 favoured; the co-reactant by itself, from the clean face, goes on depositing its own metal", "200 to 275 °C": "the cycles deposit an excess of the co-reactant's metal; the co-reactant by itself, from the clean face, goes on depositing its own metal", "300 to 650 °C": "the cycles deposit an excess of the co-reactant's metal, with solid AlN favoured; the co-reactant by itself, from the clean face, goes on depositing its own metal"}, "°C": [100, 150, 200, 250, 300, 350, 400], "Ni in a cycle": [0, 0, 0, 0, 0, 0, 0], "Al in a cycle": [9400000, 11000000, 11000000], "Ni from the precursor alone": [0, 0, 0, 0, 0, 0, -0.016], "atoms from AlH3(N(CH3)3) alone, in one dose after a long exposure of the clean face": [1300000, 1200000], "still_changing_in_the_last_cycle": "50 to 175, 475 and 625 to 650 °C"}, "RPBE": {"outcomes": {"50 to 150 °C": "the cycles deposit an excess of the co-reactant's metal; the co-reactant by itself, from the clean face, goes on depositing its own metal", "175 °C": "the equations couldn't be integrated", "200 to 550 °C": "the cycles deposit an excess of the co-reactant's metal; the co-reactant by itself, from the clean face, goes on depositing its own metal", "575 to 650 °C": "the cycles deposit an excess of the co-reactant's metal, with solid AlN favoured; the co-reactant by itself, from the clean face, goes on depositing its own metal"}, "°C": [100, 150, 200, 250, 300, 350, 400], "Ni in a cycle": [0, 0, 0, 0, 0, 0, 0], "Al in a cycle": [1100000, 4400000, 9200000, 10000000, 10000000], "Ni from the precursor alone": [0, 0, 0, 0, 0, 0, 0], "atoms from AlH3(N(CH3)3) alone, in one dose after a long exposure of the clean face": [1100000, 4400000, 9200000, 10000000, 10000000], "still_changing_in_the_last_cycle": "550 to 650 °C"}, "rev-vdW-DF2, if every adsorbate crowds every other": {"50 to 650 °C": "the cycles deposit an excess of the co-reactant's metal; the co-reactant by itself, from the clean face, goes on depositing its own metal"}}, "one_simulated_cycle": {"about": "Cycle 100 of rev-vdW-DF2's simulation at 400 °C, on each nm². Only the largest amounts are given.", "doses": [{"dose": "Ni(PF3)4", "gases_given_off_less_taken_up": {"H2(g)": 0.048}, "left_after_its_purge": {"Al*": 12, "N*": 3.6, "CH*": 3.5, "C*": 0.3, "P*": 0.28}, "change_in_solids": {"Al(s)": 0.044}}, {"dose": "AlH3(N(CH3)3)", "gases_given_off_less_taken_up": {"H2(g)": 16000000, "AlH3(N(CH3)3)(g)": -11000000, "N(CH3)3(g)": 11000000, "AlH3(g)": 0.27, "CH4(g)": 0.075}, "left_after_its_purge": {"Al*": 12, "N*": 3.7, "CH*": 3.6, "P*": 0.28, "C*": 0.21}, "change_in_solids": {"Al(s)": 11000000}}], "atoms_still_piling_up_in_each_cycle": {"N": 0.024}}, "simulated_window_up_to_400_°C": {"rev-vdW-DF2": "none", "r²SCAN+rVV10": "none", "optB88-vdW": "none", "RPBE": "none", "agreement": "No functional has one.", "rev-vdW-DF2, if every adsorbate crowds every other": "none"}}